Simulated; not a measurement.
{"series": "Guests in place of Mo at the coincidence interface of tetragonal MoSi2(110) with two sheets of graphene", "what_changes": "the guest", "about": "These values are gathered from the members' own records, and the series may have further members that aren't given here. A pair of members is compared in the methods that have both. The methods disagree on it if two put it in opposite orders, each by more than any stated margin, and it's otherwise too close to tell if one is within that margin. Signs are counted likewise. A percentage is null where the mean size is within the margin. Agreement between methods doesn't show that they're right.", "quantities": [{"quantity": "segregation energy, in eV: the guest's lowest form at the interface less its lowest in the bulk, so negative where it's bound", "methods_and_checks": ["r²SCAN+rVV10 relaxations, from a learned potential's search, with the other methods as single points on those structures, scaled to their own lattices. They're at 0 K, with one guest in a small periodic cell. A guest is kept to its named sort of site, in the bulk too, though it may prefer another. In our tests on 6 cases at interfaces, twice the area moved the lowest segregation energy by 0.04 eV on average (8% of the mean size, and at most 0.11 eV), and the change in the work of separation by 0.07 eV on average (8% of the mean size, and at most 0.18 eV). Harder searches on other potentials found a form over 0.05 eV lower, in the bulk or at the interface, in none of 20 random cases, and on the faces in 4 of 20. None of those tests had a compound wire or SiO2. The perfect crystal's energy, from which a segregation energy counts, is corrected to a cell of 432 sites, by a method's own change there, or else by that of r²SCAN (or RPBE, for RPBE+D4). In MoSi2 and WSi2 a defect's energy can converge slowly with the cell's size. So a weak binding's sign may differ at a lower coverage. Too few measurements could be compared to pass or fail our segregation energies at interfaces. Against the only one, a loosely measured enthalpy at Al's interface with Al₂O₃, r²SCAN bound the guest too weakly, by 57% of the measured size."], "members": [{"member": "Al in place of Mo", "r²SCAN+rVV10": -3.03, "rev-vdW-DF2": -2.96, "RPBE+D4": -2.85}, {"member": "Si in place of Mo", "r²SCAN+rVV10": -4.1, "rev-vdW-DF2": -3.94, "RPBE+D4": -3.83}, {"member": "P in place of Mo", "r²SCAN+rVV10": -4.29, "rev-vdW-DF2": -4.0, "RPBE+D4": -3.89}, {"member": "S in place of Mo", "r²SCAN+rVV10": -4.79, "rev-vdW-DF2": -4.35, "RPBE+D4": -4.07}, {"member": "Cl in place of Mo", "r²SCAN+rVV10": -5.45, "rev-vdW-DF2": -5.04, "RPBE+D4": -5.08}, {"member": "Cu in place of Mo", "r²SCAN+rVV10": -2.91, "rev-vdW-DF2": -2.68, "RPBE+D4": -2.7}], "agreement": {"margin": 0.05, "all methods": {"on_each_member's_sign": {"agree": 6, "disagree": 0}, "on_each_pair's_order": {"agree": 15, "disagree": 0}}, "rev-vdW-DF2 against r²SCAN+rVV10": {"on_each_member's_sign": {"agree": 6, "disagree": 0}, "on_each_pair's_order": {"agree": 15, "disagree": 0}, "mean_difference": 0.267, "mean_absolute_difference_as_percent_of_the_mean_size": 6.5, "mean_absolute_difference_in_changes_between_members_as_percent_of_their_mean_size": 14.6}, "RPBE+D4 against r²SCAN+rVV10": {"on_each_member's_sign": {"agree": 6, "disagree": 0}, "on_each_pair's_order": {"agree": 15, "disagree": 0}, "mean_difference": 0.358, "mean_absolute_difference_as_percent_of_the_mean_size": 8.8, "mean_absolute_difference_in_changes_between_members_as_percent_of_their_mean_size": 18.5}}}, {"quantity": "change in the ideal work of separation, in eV for each guest, when the interface is parted into two free faces, with the guest on the face of the wire", "methods_and_checks": ["r²SCAN+rVV10 relaxations, from a learned potential's search, with the other methods as single points on those structures, scaled to their own lattices. They're at 0 K, with one guest in a small periodic cell. A guest is kept to its named sort of site, in the bulk too, though it may prefer another. In our tests on 6 cases at interfaces, twice the area moved the lowest segregation energy by 0.04 eV on average (8% of the mean size, and at most 0.11 eV), and the change in the work of separation by 0.07 eV on average (8% of the mean size, and at most 0.18 eV). Harder searches on other potentials found a form over 0.05 eV lower, in the bulk or at the interface, in none of 20 random cases, and on the faces in 4 of 20. None of those tests had a compound wire or SiO2. This sort missed its lab check, of the sign of a guest's effect on adhesion. With the guest in the lowest form that counted on either face, r²SCAN (in some cases r²SCAN+rVV10) had the right sign in 12 of 13 cases where it lowers a measured adhesion, and in 6 of 11 where it raises one (3 of 11 before we found values on oxides' faces unsound, and stopped counting them). With the guest kept on the wire's face those were 9 of 13 and 9 of 11. Most of the measurements are loose, and a bare face can be far more reactive than a real one."], "members": [{"member": "Al in place of Mo", "r²SCAN+rVV10": -0.2, "rev-vdW-DF2": -0.12, "RPBE+D4": -0.24}, {"member": "Si in place of Mo", "r²SCAN+rVV10": -0.19, "rev-vdW-DF2": -0.12, "RPBE+D4": -0.25}, {"member": "P in place of Mo", "r²SCAN+rVV10": -1.41, "rev-vdW-DF2": -1.12, "RPBE+D4": -1.02}, {"member": "S in place of Mo", "r²SCAN+rVV10": -1.76, "rev-vdW-DF2": -1.57, "RPBE+D4": -1.89}, {"member": "Cl in place of Mo", "r²SCAN+rVV10": -1.39, "rev-vdW-DF2": -1.2, "RPBE+D4": -1.56}, {"member": "Cu in place of Mo", "r²SCAN+rVV10": -0.21, "rev-vdW-DF2": -0.16, "RPBE+D4": -0.29}], "agreement": {"margin": 0.05, "all methods": {"on_each_member's_sign": {"agree": 6, "disagree": 0}, "on_each_pair's_order": {"agree": 11, "disagree": 0, "too_close_to_tell": 4}}, "rev-vdW-DF2 against r²SCAN+rVV10": {"on_each_member's_sign": {"agree": 6, "disagree": 0}, "on_each_pair's_order": {"agree": 11, "disagree": 0, "too_close_to_tell": 4}, "mean_difference": 0.145, "mean_absolute_difference_as_percent_of_the_mean_size": 16.9, "mean_absolute_difference_in_changes_between_members_as_percent_of_their_mean_size": 13.2}, "RPBE+D4 against r²SCAN+rVV10": {"on_each_member's_sign": {"agree": 6, "disagree": 0}, "on_each_pair's_order": {"agree": 11, "disagree": 0, "too_close_to_tell": 4}, "mean_difference": -0.015, "mean_absolute_difference_as_percent_of_the_mean_size": 16.9, "mean_absolute_difference_in_changes_between_members_as_percent_of_their_mean_size": 24.4}}}]}